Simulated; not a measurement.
{"title": "A matched pair for the selective deposition of SiGe or Ge: GeH₄, with no inhibitor, on bare Ge and on SiO₂", "precursor": "GeH₄ [germane]", "series": ["Selective deposition: GeH₄ [germane], with no inhibitor, on two surfaces. The first is each member in turn, and the second is amorphous SiO₂ with 4.1 OH per nm²", "Selective deposition: each precursor, with no inhibitor, on two surfaces. The first is bare Ge(100), with buckled dimers (p(2×2)), and the second is amorphous SiO₂ with 4.1 OH per nm²"], "method": "Plane-wave PAW DFT, on periodic slabs. Learned potentials quenched any glass and proposed the poses and paths, and r²SCAN+rVV10 refined the lowest, so it gives the structures, bond lengths and charges. The other functionals' energies are single points on those structures, with hybrids only where the slab has a gap. A lower pose or path may exist, and only a few sorts of first reaction were searched.", "known_errors": "Such calculations failed our test of whether they predict a measured selectivity. A kinetic rule, which we fixed beforehand, turned their energies into a call of growth on one surface, on the other, or with no selectivity. It was right for 22 of 50 published cases (44%), where always saying “no selectivity” is right for 25. Of the 25 selective cases it got 6 and had 3 backwards, and it called 9 of the other 25 selective. Where all the functionals agreed it was right for 19 of 38. On 24 further cases it got 11, as does that same guess. This tests the slabs, the energies and that rule together, and says nothing of any one energy's accuracy. The simpler comparisons of rates that are given here weren't tested themselves, and neither they nor the methods' agreement should be read as a forecast of whether or where a film grows. Each surface is one small, ideal patch, which is taken to stay as it is. A rate is that of the most reactive site that was found, however scarce, so a face with few such sites can seem as reactive as one with many. Steps, grain boundaries, dirt, later reactions, the precursor's decomposition in the gas and the growth of nuclei are left out, so a ratio of first steps' rates isn't a film's selectivity. This method's transition states missed our check against measurements: r²SCAN+rVV10 put 18 of 19, mostly of small molecules on silicon and metals, lower against the gas than experiments do, and was off by 0.38 eV on average (76% of their mean size, or 3.7 decades in a rate at 250 °C), and rev-vdW-DF2 by 0.30 eV (59%). A second check judged r²SCAN+rVV10's mean errors by pass marks that we fixed beforehand. Its measurements are mostly of small molecules, and its desorptions mostly of weakly bound ones, near 200 K. The 55 free-energy barriers to desorption from metals were 22% off, mostly too high, which passes, but is no better than guessing one value for all (rev-vdW-DF2 was 30% off, mostly too low, and misses). Without Au and Ag r²SCAN+rVV10's error is 32%, which would miss. The 31 on bare oxides and graphite were 18% off, which passes (rev-vdW-DF2 was 29% off, and misses). The 20 prefactors of desorption were 1.5 decades off, mostly too high, which only just passes, but is no better than guessing one value for all. The 16 free-energy barriers to a first reaction on metals were 26% off, mostly too low, which misses (rev-vdW-DF2 was 26% off, mostly too low, and misses). The 14 free-energy barriers to a layer's decomposition on metals were 51% off, mostly too high, which misses, and is no better than guessing one value for all (rev-vdW-DF2 was 50% off, and misses). The worst was four times too high, in a perfect layer that left its fragments no free site, and 3 more layers gave no value. The 10 chances that a precursor reacts at a collision were 4.2 decades off, too high in 8, which misses, and is no better than guessing one value for all (rev-vdW-DF2 was 4.0 decades off, too high in 8, and misses). About half of those references are our estimates from the dose that saturates a face, whereas the calculation is for its best site. The 12 chances that H₂ or CH₄ reacts at a collision with a metal were 1.6 decades off, too high in 12, which passes (rev-vdW-DF2 was 1.0 decades off, too high in 10, and passes). The 43 full layers' densities were 27% off, which misses. On metals the outcome was right for 42 of 43 molecules that react on heating, and 18 of 27 that leave whole, which misses. Another 5 of its slowest cases hadn't ended. No rate was checked for a precursor of Mo, Ru or Hf, on a native oxide, or for any precursor on a layer. The SiO₂ slab isn't in its lowest form. The values here count from the slab as it was prepared, unless they say otherwise.", "definitions": "Energies are electronic ones, in eV, with no zero-point term. A binding energy, a top and a reaction energy count from the surface and the molecule apart, and are negative where they lie lower. A reaction's top is its highest saddle, or what stands in for one, and its products may lie higher still. Its barrier is that top above the whole molecule's bound state, as it's given. No barrier was searched between that state and the gas or a path's start, so the desorption barrier is taken as the binding's size. A reaction's values are those of the site where its path was followed, and its product may lie lower at another. A table of the fastest reaction's rates takes each method's own fastest at each temperature. A star marks what is bound to the surface, and ·H a molecule or ligand that has taken up a hydrogen.", "rates": {"about": "Rates are by transition-state theory, from each named method's energies on r²SCAN+rVV10's structures, with a value for each temperature. The spread is the range of the methods' logarithms. rev-vdW-DF2 and optB88-vdW are close kin, so their agreement shows little. Gases are ideal, with their translation, rigid rotation, symmetry number and spin. Calculated vibrations are r²SCAN+rVV10's harmonic ones, of the whole molecule and of the surface's light atoms that it engages. A small imaginary one counts as real, and any under 50 cm⁻¹ is raised to that. Estimated vibrations come from a rule of ours, which turns a gas's rigid motions into soft vibrations and is fitted to calculated ones, so their prefactors are only typical ones. On 919 calculated states, most of them outside that fit, it misses the free energy's thermal part by 12% on average (about 13-fold in a rate at 280 °C), and by far more with bulky ligands, so it's shifted to match a like calculated state where there is one. Every site is taken to cover 0.2 nm², to match the calculated one, to ignore its neighbours and to trap each molecule that strikes it while it's empty. Desorption follows from that by detailed balance. “At once” marks a constant over kT/h, about 10¹³ s⁻¹, where this theory fails and no spread is given. A reaction's rate is how fast an unreacted site is converted for good, if that were its only reaction. A product can fall back until its by-product leaves, or until a further step uses it up, which is assumed to take a second. Only the time that a site spends unreacted is counted, so a rate can exceed that step's. The rate includes the wait for a molecule, so it can't exceed the collisions, and methods that all reach that limit may still differ on the barrier. Tunnelling, other conformers and a weakly bound molecule's free gliding are left out, so the spread isn't the whole error. These are single steps on an ideal face, and not rates of growth.", "celsius": [400, 500, 600], "pressures_Pa": {"precursor": 10}}, "surfaces": {"bare Ge": {"is": "bare Ge(100), with buckled dimers (p(2×2))", "note": "The p(2×2) buckling stands in for the real face's closely related c(4×2).", "slab's_band_edges_from_the_vacuum_eV": {"r²SCAN+rVV10": {"highest_filled": -5.0, "lowest_empty": -4.58}, "HSE06-D3(BJ)": {"highest_filled": -5.1, "lowest_empty": -4.34}}}, "SiO₂": {"is": "amorphous SiO₂ with 4.1 OH per nm²", "note": "This is one patch of 1.5 nm² of one glass, whose sites differ from each other and from other patches'. It has strained small rings, and hollows about 5 Å deep.", "its_form_here": "These are the values of another form of the surface, 0.02 eV below the prepared one in r²SCAN+rVV10, to which it relaxed once a molecule was taken off.", "slab's_band_edges_from_the_vacuum_eV": {"r²SCAN+rVV10": {"highest_filled": -7.92, "lowest_empty": -1.73}, "HSE06-D3(BJ)": {"highest_filled": -8.86, "lowest_empty": -1.55}}}}, "precursor_on_the_clean_surfaces": {"bare Ge": {"cell": "1.28 nm², 72 atoms before the gas, 2×2 k-points and 510 eV", "doubts": ["Scissions were searched for within a row of dimers. One across the trough between two rows is given only if a pose fell that way, and its top might be lower, as one molecule's was by 0.25 eV."], "whole_molecule": {"held_by": "one of its H, which bridges to the face's Ge", "shortest_distances_Å": {"its H to the face's Ge": 1.95}, "its_most_stretched_bond": "Ge–H, by 5%", "binding_energy_eV": {"r²SCAN+rVV10": -0.4, "rev-vdW-DF2": -0.29, "optB88-vdW": -0.35, "HSE06-D3(BJ)": -0.51, "spread": "0.22 eV (55%)"}, "vibrations": "calculated", "desorption": {"log10_prefactor_per_second_at_500_C": 14.1, "log10_rate_constant_per_second": {"r²SCAN+rVV10": [12.1, 12.4, 12.6], "rev-vdW-DF2": [13.0, 13.1, 13.2], "optB88-vdW": [12.5, 12.7, 12.9], "HSE06-D3(BJ)": [11.4, 11.7, 12.0], "spread": [1.6, 1.4, 1.2]}}}, "fastest_reaction_by_r²SCAN+rVV10_at_500_C": {"equation": "GeH₄ → GeH₃* + H*", "doubts": ["Some of these results are doubtful; see the notes after them."], "sort": "scission of its Ge–H bond", "lengths_at_its_top_Å": {"Ge–H, parting": 1.81, "Ge–Ge, forming": 2.94, "H–Ge, forming": 1.77}, "barrier_eV": {"r²SCAN+rVV10": 0.63, "rev-vdW-DF2": 0.59, "optB88-vdW": 0.61, "HSE06-D3(BJ)": 0.74, "spread": "0.15 eV (24%)"}, "top_eV": {"r²SCAN+rVV10": 0.23, "rev-vdW-DF2": 0.3, "optB88-vdW": 0.26, "HSE06-D3(BJ)": 0.23, "spread": "0.07 eV (30%)"}, "reaction_energy_eV": {"rev-vdW-DF2": -1.13, "optB88-vdW": -1.17, "HSE06-D3(BJ)": -1.51}, "vibrations": "calculated", "log10_prefactor_per_second_at_500_C": 12.2, "notes_on_the_results": {"doubts": ["By r²SCAN+rVV10 at 500 °C its product mostly falls back, so its rate rests on the assumed further step, and would be higher if that is quicker.", "Another proposed path, which might be lower, came to nothing in DFT."]}}}, "SiO₂": {"cell": "1.45 nm², 101 atoms before the gas, 1×1 k-points and 540 eV", "whole_molecule": {"held_by": "no bond or hydrogen bond, going by distances", "shortest_distances_Å": {"its Ge to the face's O": 3.25}, "bader_charge_of_the_bound_molecule_e": 0.02, "binding_energy_eV": {"r²SCAN+rVV10": -0.32, "rev-vdW-DF2": -0.29, "optB88-vdW": -0.42, "HSE06-D3(BJ)": -0.41, "ωB97M-V": -0.36, "spread": "0.13 eV (41%)"}, "vibrations": "calculated", "desorption": {"log10_prefactor_per_second_at_500_C": 13.8, "log10_rate_constant_per_second": {"r²SCAN+rVV10": [12.7, 12.8, 12.9], "rev-vdW-DF2": [12.9, 13.0, 13.1], "optB88-vdW": [11.9, 12.1, 12.3], "HSE06-D3(BJ)": [12.0, 12.2, 12.4], "ωB97M-V": [12.3, 12.5, 12.7], "spread": [1.0, 0.9, 0.8]}}}, "fastest_reaction_by_r²SCAN+rVV10_at_500_C": {"equation": "O–H* + GeH₄ → O–GeH₃* + H₂", "sort": "exchange of its H with the face's O–H", "lengths_at_its_top_Å": {"O–H, parting": 1.84, "Ge–H, parting": 2.18, "H–H, forming": 0.78, "Ge–O, forming": 2.75}, "barrier_eV": {"r²SCAN+rVV10": 1.7, "rev-vdW-DF2": 1.58, "optB88-vdW": 1.61, "HSE06-D3(BJ)": 1.82, "ωB97M-V": 1.8, "spread": "0.24 eV (14%)"}, "top_eV": {"r²SCAN+rVV10": 1.38, "rev-vdW-DF2": 1.29, "optB88-vdW": 1.19, "HSE06-D3(BJ)": 1.41, "ωB97M-V": 1.44, "spread": "0.25 eV (18%)"}, "reaction_energy_with_the_by_product_in_the_gas_eV": {"r²SCAN+rVV10": -0.23, "rev-vdW-DF2": -0.19, "optB88-vdW": -0.32, "HSE06-D3(BJ)": -0.18, "ωB97M-V": -0.24, "spread": "0.14 eV (61%)"}, "desorption_barrier_of_the_by_product_eV": {"r²SCAN+rVV10": 0.06, "rev-vdW-DF2": 0.05, "optB88-vdW": 0.08, "HSE06-D3(BJ)": 0.07, "ωB97M-V": 0.07, "spread": "0.03 eV"}, "vibrations": "calculated", "log10_prefactor_per_second_at_500_C": 11.3}, "other_reactions": [{"equation": "GeH₄ → GeH₃* + H*, with the H going to the face's O, opening one of the face's Si–O bonds", "r²SCAN+rVV10": {"top_eV": 2.11, "reaction_energy_eV": 0.47}, "notes_on_the_results": {"doubts": ["At 500 °C its product mostly falls back."]}}]}}, "comparison": {"about": "These are calculated steps on ideal slabs, and no forecast of whether or where a film grows, even where the methods agree. A rule that we built on such steps called 22 of 50 published cases of selective deposition rightly (44%), where always saying “no selectivity” gets 25. What follows comes from the same states as the rates above. The precursor's uptake is how often an empty site gains it for at least a second. Where the bound molecule stays that long, every collision is assumed to count, less any that a calculated saddle before that state turns back. Otherwise it's the collisions times the chance of its likeliest reaction that leaves its central atom there. It has a range where a product can fall back or carry that atom off, or where the whole molecule, if it ignored its neighbours, would fill most sites but leaves within a second, as the further step that uses that state up takes a second or no time. Where r²SCAN+rVV10 has a by-product leave within that second, its calculated exit is the further step, and gives no range.", "log10_of_the_precursor's_uptake_on_bare Ge_over_that_on_SiO₂": {"r²SCAN+rVV10": [9.2, "6.7 to 8.3", "4.6 to 7.5"], "rev-vdW-DF2": ["6.1 to 8.2", "3.8 to 7.2", "2.0 to 6.5"], "optB88-vdW": ["5.7 to 7.7", "3.4 to 6.8", "1.7 to 6.1"], "HSE06-D3(BJ)": [9.5, "7.1 to 8.5", "4.9 to 7.6"], "spread": [3.8, 3.7, 3.2]}, "at_500_C": "By r²SCAN+rVV10, on bare Ge the precursor is taken up by reacting (GeH₄ → GeH₃* + H*), at about 10^-1 s⁻¹, or at about 10^0 s⁻¹ if that product, which can fall back, is used up at once. On bare Ge that reaction may have an easier way than the one that is given, so the rate may be too low. On SiO₂ the precursor is taken up by reacting (O–H* + GeH₄ → O–GeH₃* + H₂), at about 10^-8 s⁻¹. Its calculated uptake is at least tenfold faster on bare Ge by all 4 methods."}, "run_times": {"about": "Measured hours of all the calculations that this pair draws on, most of which other records share. A card is a GPU.", "programs": ["dft", "dft", "PET-MAD-S 1.6.0", "simple-dftd3 1.7"], "r²SCAN+rVV10": {"core_hours": 85.54}, "rev-vdW-DF2": {"core_hours": 4.71}, "optB88-vdW": {"core_hours": 6.95}, "HSE06-D3(BJ)": {"core_hours": 38.04}, "ωB97M-V": {"core_hours": 27.6, "card_hours": 0.01}, "searches, and other runs": {"core_hours": 59.98, "card_hours": 0.06}}}